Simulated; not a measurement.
{"formula": "Zn", "space_group": "P6_3/mmc", "property": "relaxed structure and ground state", "method": {"name": "r²SCANh", "program": "dft", "in_general": "The crystal is relaxed with density functional theory in a plane-wave PAW code, using r²SCANh, a hybrid of r²SCAN with a tenth of exact exchange, with spin. DFT starts from a learned potential's guess (PET-MAD or PET-OMat) where that lies near the starting structure, and from the starting structure too where the guess goes far. A few collinear magnetic orders are tried wherever a moment survives, and the relaxation keeps the starting symmetry unless such an order lowers it. All this is at 0 K, for perfectly ordered crystals, without zero-point energy, spin–orbit coupling, a Hubbard U or long-range dispersion forces. Here r²SCAN relaxes each crystal first and searches its magnetic orders. r²SCANh then relaxes it again on a coarser k-mesh, and its energy is corrected to the usual mesh by the change that r²SCAN shows between the two. That leaves an error of about 2 meV per atom in an insulator, and up to 20 in a metal. Where both functionals give a crystal no moments and a gap of over 0.15 eV, and r²SCAN shows that the coarser mesh displaces its structure, that is corrected in the same way."}, "notes": ["r²SCANh began from r²SCAN's result, and ran on a coarser k-mesh. Its energy is corrected to the usual mesh by the change that r²SCAN shows between the two, which in a metal leaves it uncertain by 5 to 20 meV per atom."], "structure": {"cell": {"a": 2.603, "c": 4.983}, "sites": [["Zn", "2c", "1/3", "2/3", 0.25]], "relaxed_in": "r²SCANh", "starting_structure": "a measured one from the Crystallography Open Database", "before_relaxation": {"space_group": "P6_3/mmc", "cell": {"a": 2.665, "c": 4.947}, "sites": [["Zn", "2c", "1/3", "2/3", 0.25]]}}, "values": {"volume_Å3_per_atom": 14.62, "density_g_per_cm3": 7.42, "formation_energy_eV_per_atom": 0.0, "band_gap_eV": 0.0, "magnetic_order": "none"}, "measured": ["Measured at an unlisted temperature: a = 2.665 Å and c = 4.947 Å (Wyckoff, Crystal Structures, volume 1, 1963; COD 9008522). The relaxed volume is 3.9% smaller."], "notes_on_the_results": {"notes": ["Relaxed Zn: space group P6_3/mmc, 2 atoms in the primitive cell, 14.62 Å³ per atom, 7.42 g/cm³", "Neighbours: Zn has 12 Zn (6 at 2.60 and 6 at 2.91 Å) [anticuboctahedron].", "DFT ends in this structure both from the starting structure and from a learned potential's guess.", "Formation energy: 0.000 eV per atom, from hcp Zn (space group P6_3/mmc).", "Magnetism: no moments. No lower state with moments came from a search in r²SCAN.", "r²SCAN had relaxed the crystal to 14.34 Å³ per atom.", "Band gap (r²SCANh): none, so it is a metal."]}, "run_times": {"this_calculation": ["r²SCAN single point, 6 runs (2 atoms): from 1 s (2,304 k-points, light settings) to 4 s (2,304 k-points, spin-polarised, light settings) on 4 vCPUs (AMD EPYC), summing to 13 s.", "r²SCAN relaxation, 6 runs (2 atoms): from 3 s (1,568 k-points, 2 steps) to 25 s (3,610 k-points, 12 steps) on 4 vCPUs (AMD EPYC), summing to 69 s.", "r²SCANh relaxation (2 atoms, 1,800 k-points, 7 steps): 5.2 min on 16 vCPUs (AMD EPYC).", "Together these used 89 vCPU-minutes."]}}